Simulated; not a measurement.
{"formula": "Co2FeSi", "space_group": "P4/mmm", "property": "optical response and colour of a metal", "method": {"name": "r²SCAN", "program": "dft", "known_error": "In our tests on 21 metals, its reflectance near 633 nm missed the measured one by 4 percentage points in the median, but by 19 to 28 in copper, TiN and AuAl₂, and in an earlier test by 38 in VN."}, "notes": ["The spectrum is that of independent particles, without local fields or spin–orbit coupling. The free electrons' damping isn't calculated, but taken as 0.1 eV. The transitions between bands are smeared by 0.1 eV, and their lifetimes, which would smooth peaks and dips, are left out.", "A reflectance is a flat surface's at normal incidence, and the colour is that of its mirror reflection in daylight. They and ε are means over polarisations. The film is free-standing and has that mean ε, and the sunlight is AM1.5G. The sphere is far smaller than the wavelength, and a value for a range is a mean over photon energy. The dip is the lowest clear local minimum from 390 to 750 nm, and its place is only rough.", "These are the figures of the magnetic order that is given, and can change much with that order. The plasma energy and colour can be far off if the moments are false.", "The lowest plasmon is taken as the first energy at which ε₁ rises through zero with an ε₂ under 2, or under 5 if that zero is sharp. The strongest peak of energy loss can lie far higher. Over 8 eV ε₁ often grazes zero, so the plasmon can be many eV wide, and another zero could have counted. Its energy hasn't been tested against measurement.", "The remaining notes are on the crystal's structure and ground state.", "r²SCAN puts the magnetic metals Cr, Fe and Co too low in energy beside many of their compounds, so one that has been made can seem unstable, most of all where that element is among its competing phases.", "r²SCAN can give a metal moments that are too large, or that the real one lacks, and can choose the wrong order."], "values": {"unscreened_plasma_energy_of_free_electrons_eV": 5.72, "polarisation_of_plasmon_and_onset": "none, as they are those of the mean ε", "lowest_plasmon_eV": 19.35, "interband_onset_eV": null, "reflectance_percent": {"450 nm": 54, "550 nm": 54, "633 nm": 47, "650 nm": 46}, "permittivity_at_633_nm": {"ε1": 9.4, "ε2": 18}, "dip_in_reflectance": {"wavelength_nm": 660, "reflectance_percent": 46}, "interband_ε2": {"0.5 eV": 18, "0.75 eV": 17, "1 eV": 14, "1.25 eV": 18, "1.5 eV": 16, "2 eV": 19, "3 eV": 16, "5 eV": 7.3}, "colour_CIELAB": {"L*": 78, "a*": -5, "b*": 0, "C*": 5}, "sunlight_absorbed_by_an_opaque_piece_percent": 44, "daylight_through_a_10_nm_film_percent": 19, "width_of_hyperbolic_range_eV": 0.0, "absorption_of_a_small_sphere_in_water_um2_per_um3": {"400 to 700 nm": 12, "700 to 1350 nm": 7.1}, "mean_interband_ε2_from_800_to_2500_nm": 17}, "structure": {"cell": {"a": 2.823, "c": 5.518}, "sites": [["Co", "2g", 0, 0, 0.2575], ["Fe", "1c", 0.5, 0.5, 0], ["Si", "1d", 0.5, 0.5, 0.5]], "relaxed_in": "r²SCAN", "starting_structure": "a calculated one from the Alexandria database"}, "ground_state": {"method": "r²SCAN", "program": "dft", "energy_above_hull_meV_per_atom": 114, "magnetic_order": "ferromagnetic"}, "notes_on_the_results": {"notes": ["The mean ε₁ first rises through zero at 1.39 eV, but with an ε₂ of 17 that is too damped to count as a plasmon. The lowest zero that is sharp, or has little loss, is the plasmon at 19.35 eV.", "Up to 8 eV, the mean ε₂ of the transitions between bands has local peaks of 25 at 2.3 eV and 11 at 6.9 eV. It is already over 1 at 0.3 eV, the lowest energy that is looked at, so no onset is given. A clear window, in which it stays under 1 just above the plasmon, is looked for only where the plasmon lies under 5 eV.", "At 633 nm, depending on the polarisation, it reflects 48% across c and 45% along c, a contrast of 4 points by the unrounded values.", "The absorption of a small sphere of it in water has no strong, clear peak between 0.5 and 5 eV, but rises to 64 μm² per μm³ by 5 eV. The sphere's plasmon needs ε₁ near −3.5 and a small ε₂.", "From 2.78 eV to 3.22 eV, ε₁ is negative for one polarisation and positive for another, and that is the widest of several such stretches. But to count as hyperbolic it has to be larger in size than ε₂ in both, and no such range is 0.05 eV wide. Within that stretch it comes nearest at 2.87 eV, where ε is −1.4 + 15i across c and 1.6 + 17i along c.", "The remaining notes are on the crystal's structure and ground state.", "The crystal lies 114 meV per atom above another structure of this formula, one from the Materials Project in space group Fm-3m."]}, "run_times": {"this_property": ["r²SCAN single point with independent-particle optics (4 atoms, 4,624 k-points, 2,312-point k-mesh for the optics, 62 bands, k·p interpolation between the k-points, spin-polarised): 1.8 min on 4 vCPUs (AMD EPYC)."]}}